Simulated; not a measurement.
{"formula": "FeCoAlB2", "space_group": "Amm2", "property": "magnetic moments under pressure", "method": {"name": "r²SCAN, from cells of slightly less and more volume with the shape and atoms relaxed, at 0 K", "program": "dft", "known_error": "In our tests of r²SCAN on three strongly magnetic metals, the net moment's fall with pressure was within 12% of the measured one in two of them, but three times too small in YFe₂, and in 29 crystals whose d ln m/d ln V was 1 or more, another meta-GGA found no magnetic order in half, and typically differed by a factor of two in the rest."}, "notes": ["The remaining notes are on the crystal's structure and ground state.", "r²SCAN puts the magnetic metals Cr, Fe and Co too low in energy beside many of their compounds, so one that has been made can seem unstable, most of all where that element is among its competing phases.", "r²SCAN can give a metal moments that are too large, or that the real one lacks, and can choose the wrong order."], "values": {"log_moment_slope_with_log_volume": 1.75, "hydrostatic_bulk_modulus_GPa": 216}, "structure": {"cell": {"a": 2.784, "b": 2.943, "c": 10.926}, "sites": [["Fe", "2a", 0, 0, 0], ["Co", "2a", 0, 0, 0.2906], ["Al", "2b", 0.5, 0, 0.6461], ["B", "2b", 0.5, 0, 0.4404], ["B", "2b", 0.5, 0, 0.8532]], "relaxed_in": "r²SCAN", "starting_structure": "a calculated one from the Open Quantum Materials Database"}, "ground_state": {"method": "r²SCAN", "program": "dft", "energy_above_hull_meV_per_atom": 53, "magnetic_order": "ferromagnetic"}, "notes_on_the_results": {"notes": ["With 2% less and more volume (steps of 0.02 in ln V), and the shape and atoms relaxed, in the same magnetic order, the pressure changes by +4.51 and −4.12 GPa, which is a bulk modulus of 216 GPa. Each 1% of volume changes a by 0.45%, b by 0.28% and c by 0.27%.", "The integral of the spin density's size, which is 0.50 μB per atom, changes by −3.59% when squeezed and by +3.42% when stretched, so d ln m/d ln V is 1.75. The net moment changes by −0.069 and +0.062 μB per formula unit."]}, "run_times": {"this_property": ["r²SCAN relaxation in a fixed cell, 6 runs (5 atoms, 1,872 k-points, spin-polarised): from 12 s (3 steps) to 40 s (4 steps) on 16 vCPUs, summing to 2.5 min."]}}